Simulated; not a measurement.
{"formula": "Cr4GeSe8", "space_group": "F-43m", "property": "Raman spectrum", "method": {"name": "harmonic modes at Γ, from force constants by displacements in r²SCAN", "program": "The DFT code, with our own scripts for the modes and their symmetries", "known_error": "In our tests on 8 metals, half of 23 measured Raman lines were met within 2.1%, but three were 13 to 15% off."}, "notes": ["Only a few kinds of bond are examined in naming a mode's motion, so it may also stretch others.", "The lines' areas aren't calculated.", "The magnetic order has less symmetry than the atoms, and the modes are averaged over its domains, so any splitting that it causes is left out.", "Scattering by magnons is left out.", "The k-points can move a metal's low modes far: in our tests a denser mesh raised one by half in one metal, and made a large imaginary one real in another.", "The remaining notes are on the crystal's structure and ground state.", "r²SCAN can give a metal moments that are too large, or that the real one lacks, and can choose the wrong order."], "caution": "Some of these results are doubtful; see the notes after them.", "values": {"lines_allowed_by_symmetry": 12, "strongest_line_cm-1": null, "strongest_line_percent_of_area": null, "strongest_line_efficiency_1e-9_per_cm_per_sr": null, "total_efficiency_1e-9_per_cm_per_sr": null, "lines": [{"frequency_cm-1": 95, "symmetry": "T2", "kinetic_energy_and_motion": "Se 64%, Ge 22%"}, {"frequency_cm-1": 125, "symmetry": "T2", "kinetic_energy_and_motion": "Se 82%"}, {"frequency_cm-1": 140, "symmetry": "E", "kinetic_energy_and_motion": "Se 76%, Cr 24%"}, {"frequency_cm-1": 147, "symmetry": "E", "kinetic_energy_and_motion": "Se 94%"}, {"frequency_cm-1": 168, "symmetry": "A1", "kinetic_energy_and_motion": "Se 92%"}, {"frequency_cm-1": 178, "symmetry": "T2", "kinetic_energy_and_motion": "Se 98%"}, {"frequency_cm-1": 195, "symmetry": "A1", "kinetic_energy_and_motion": "Se 99%"}, {"frequency_cm-1": 230, "symmetry": "T2", "kinetic_energy_and_motion": "Ge 53%, Se 40%; stretches Ge–Se"}, {"frequency_cm-1": 236, "symmetry": "E", "kinetic_energy_and_motion": "Cr 71%, Se 29%; stretches Cr–Se"}, {"frequency_cm-1": 262, "symmetry": "T2", "kinetic_energy_and_motion": "Cr 67%, Se 27%; stretches Cr–Se"}, {"frequency_cm-1": 287, "symmetry": "T2", "kinetic_energy_and_motion": "Cr 77%, Se 20%; stretches Cr–Se"}, {"frequency_cm-1": 291, "symmetry": "A1", "kinetic_energy_and_motion": "Cr 91%; stretches Cr–Se"}], "optical_modes_by_where_symmetry_allows_them": {"Raman": "3A1 + 3E", "Raman and infrared": "6T2", "neither Raman nor infrared": "3T1"}}, "structure": {"cell": {"a": 10.492}, "sites": [["Cr", "16e", 0.383, 0.383, 0.383], ["Ge", "4a", 0, 0, 0], ["Se", "16e", 0.134, 0.134, 0.134], ["Se", "16e", 0.6178, 0.6178, 0.6178]], "relaxed_in": "r²SCAN", "starting_structure": "a calculated one, made by putting other elements into a structure from the Materials Project or the Crystallography Open Database and relaxing it with the learned potential PET-OMat"}, "ground_state": {"method": "r²SCAN", "program": "dft", "energy_above_hull_meV_per_atom": 14, "magnetic_order": "antiferromagnetic", "kind_of_order_is_decided_in_this_method": false}, "notes_on_the_results": {"notes": ["In r²SCAN the crystal has no gap, so any laser would be in resonance.", "A separate calculation of its harmonic spectrum, by frozen waves, found no imaginary mode at its own wavevectors.", "The remaining notes are on the crystal's structure and ground state.", "The magnetic order is undecided, since the lowest states are too close to rank with confidence.", "In its magnetic order, a distortion strains the crystal by up to 0.3%, which is averaged out in the structure that is given.", "The ground state's bands, in r²SCAN, touch or overlap only slightly, and that functional can close a real gap."]}, "run_times": {"this_property": ["r²SCAN finite-difference Γ-point phonons with their ground state (26 atoms, 150 k-points, spin-polarised): 76 min on 16 vCPUs (AMD EPYC)."]}}